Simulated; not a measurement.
{"formula": "Cu12Au3Ga", "space_group": "P4/mmm", "property": "relaxed structure and formation energy", "method": {"name": "r²SCAN", "program": "dft", "known_error": "On alloys and other crystals with few anions or none in our tests, it missed measured formation enthalpies by 0.05 eV per atom and volumes by 1.5% on average. Its competing phases and elements may have used any of our builds. Put on one zero, their energies agreed within 0.13 meV per atom in nine of ten, but about one magnetic run in fifty ended in another state."}, "notes": ["A learned potential took the relaxation's first steps, and DFT finished it. No distortion of lower symmetry was looked for, except any that an order of spins or orbitals brings, so the crystal may be unstable against one.", "The values with spin–orbit coupling rest on a further run, with no atom moved. All the others leave it out.", "The hull is built from a list of measured and predicted phases of these elements, in the same method. Most of those were relaxed by a learned potential and then loosely by DFT, which in a few left the potential's cell as it was.", "In our tests the cohesive energies of 22 transition metals missed by 0.4 eV per atom on average, and a compound carries its elements' errors in proportion.", "The states at the Fermi level are averaged over about 0.1 eV.", "A label such as Cu1 counts that element's sites, in the structure's order.", "The formation energy is relative to fcc Cu, fcc Au and α-Ga.", "Our list of phases has no other structure of this formula, so none was compared."], "values": {"formation_energy_eV_per_atom": -0.051, "energy_above_hull_meV_per_atom": 6, "cohesive_energy_eV_per_atom": 3.79, "band_gap_eV": 0.0, "states_at_fermi_level_per_eV_per_atom": 0.29, "unenhanced_sommerfeld_coefficient_mJ_per_K2_per_mol_of_atoms": 0.69, "density_g_per_cm3": 11.52, "volume_Å3_per_atom": 12.82, "magnetic_order": "none", "formation_energy_with_spin_orbit_eV_per_atom": -0.06, "band_gap_with_spin_orbit_eV": 0.0, "states_at_fermi_level_with_spin_orbit_per_eV_per_atom": 0.3, "dimensions_of_bonding": 3, "is_polar": false, "nearest_neighbours_Å": {"Cu–Cu": 2.56, "Cu–Ga": 2.56, "Cu–Au": 2.63}, "neighbours": {"Cu1, Cu3 and Cu4": "4 Au at 2.63 to 2.64 Å and 8 Cu at 2.63 to 2.66 Å [cuboctahedron]", "Cu2": "8 Cu at 2.56 Å and 4 Ga at 2.63 Å [cuboctahedron]", "Cu5": "8 Cu (2 at 2.56, 4 at 2.63 and 2 at 2.64 Å), 2 Ga at 2.56 Å and 2 Au at 2.66 Å [cuboctahedron]", "Au1 and Au2": "12 Cu at 2.63 to 2.66 Å [cuboctahedron]", "Ga": "12 Cu (8 at 2.56 and 4 at 2.63 Å) [cuboctahedron]"}, "shortest_distances_of_other_pairs_Å": {"Au–Ga": 3.67, "Au–Au": 3.72, "Ga–Ga": 3.72}, "lowest_mixture_of_other_formulas": [{"formula": "Cu3Au", "space_group": "Pm-3m", "share_of_atoms": 0.75, "formation_energy_eV_per_atom": -0.041, "structure_is_from": "the Materials Project"}, {"formula": "Cu3Ga", "space_group": "P6_3/mmc", "share_of_atoms": 0.25, "formation_energy_eV_per_atom": -0.105, "structure_is_from": "the Materials Project"}], "energy_above_that_mixture_meV_per_atom": 6}, "structure": {"cell": {"a": 3.72, "c": 14.823}, "sites": [["Cu", "1a", 0, 0, 0], ["Cu", "1b", 0, 0, 0.5], ["Cu", "2g", 0, 0, 0.2548], ["Cu", "4i", 0, 0.5, 0.1267], ["Cu", "4i", 0, 0.5, 0.3812], ["Au", "1c", 0.5, 0.5, 0], ["Au", "2h", 0.5, 0.5, 0.2526], ["Ga", "1d", 0.5, 0.5, 0.5]], "relaxed_in": "r²SCAN", "before_relaxation": {"source": "a calculated one from the Alexandria database", "space_group": "P4/mmm", "cell": {"a": 3.792, "c": 14.862}, "sites": [["Cu", "1a", 0, 0, 0], ["Cu", "1b", 0, 0, 0.5], ["Cu", "2g", 0, 0, 0.255], ["Cu", "4i", 0, 0.5, 0.1271], ["Cu", "4i", 0, 0.5, 0.3816], ["Au", "1c", 0.5, 0.5, 0], ["Au", "2h", 0.5, 0.5, 0.2532], ["Ga", "1d", 0.5, 0.5, 0.5]]}}, "notes_on_the_results": {"notes": ["The relaxed crystal is itself among the listed phases, one from Alexandria.", "No lower state came from starting with parallel spins."]}, "run_times": {"relaxation_and_ground_state": ["The learned potential PET-MAD, first guess at the structure, which DFT may not use (16 atoms): 9 s on 4 vCPUs (Intel Xeon).", "r²SCAN single point, 4 runs (16 atoms): from 22 s (50 k-points, spin-polarised) to 49 s (196 k-points, spin-polarised, light settings) on 4 vCPUs (Intel Xeon), summing to 2.2 min.", "r²SCAN single point (16 atoms, 972 k-points): 13 s on 16 vCPUs (AMD EPYC).", "r²SCAN relaxation, 2 runs (16 atoms): 17 s (196 k-points, 5 steps) and 44 s (972 k-points, 4 steps) on 16 vCPUs (Intel Xeon).", "r²SCAN single point with band energies (16 atoms, 256 k-points, bands at 123 k-points): 11 s on 16 vCPUs (AMD EPYC).", "r²SCAN single point with density of states (16 atoms, 98 k-points, 784-point k-mesh for the density of states): 15 s on 16 vCPUs (Intel Xeon).", "r²SCAN+SOC single point with density of states (16 atoms, 98 k-points, 784-point k-mesh for the density of states): 56 s on 16 vCPUs (Intel Xeon).", "Together these used 51 vCPU-minutes."]}}